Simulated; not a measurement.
{"formula": "Cs6SI2Cl2", "space_group": "C2/m", "property": "orbital make-up of the electronic states", "method": {"name": "r²SCAN+rVV10, with Löwdin's projections of the states", "program": "our DFT code", "known_error": "In our tests on 61 crystals, our DFT code and VASP agreed within 0.05 eV on a centre and 1 point on a share nine times in ten, but another choice of orbitals often changes a share by 10 to 60% of itself, and typically moves a centre by 0.1 eV, or by 0.3 for an early metal's d and 0.7 for a metal's p."}, "notes": ["Our DFT code projects the states on free atoms' orbitals, made orthogonal by Löwdin's method, and our own script averages over energy, so counts and shares are approximate.", "A shell's centre is the mean energy of the middle 80% of its filled states, over all its element's atoms, and its marks are the means around their 10% and 90% points. Its count includes its share of the bonds, so a formally empty shell has one too.", "Energies are from the valence-band top, and states are counted down to −17 eV. A shell may have gaps between its marks, so its centre is a mean and needn't be a level. Weight in a distant band can pull a mark far out, and the centre too.", "The shares of the highest filled and the lowest empty state are means over any states that are degenerate with them. Those within 0.3 eV can differ, since a flatter band nearby can outweigh that state.", "The empty d shell of Cs isn't projected on, so the other atoms' shares take in part of that weight.", "These states are calculated without spin–orbit coupling, which would split Cs 5p and I 5p.", "The remaining notes are on the crystal's structure and ground state.", "The gap in r²SCAN+rVV10 is typically 20 to 30% too narrow, by our tests."], "caution": "Some of these results are doubtful; see the notes after them.", "structure": {"cell": {"a": 8.75, "b": 15.025, "c": 9.286, "beta": 108.08}, "sites": [["Cs", "4i", 0.2418, 0, 0.7871], ["Cs", "8j", 0.2247, 0.1667, 0.2045], ["S", "2a", 0, 0, 0], ["I", "4h", 0, 0.1733, 0.5], ["Cl", "4g", 0, 0.3384, 0]], "relaxed_in": "r²SCAN+rVV10", "starting_structure": "a calculated one from the Alexandria database"}, "values": {"filled_shells": {"Cs 5p": {"electrons_per_atom": 6.0, "centre_eV": -8.46, "lower_mark_eV": -8.7, "upper_mark_eV": -8.2}, "S 3p": {"electrons_per_atom": 5.5, "centre_eV": -0.02, "lower_mark_eV": -0.1, "upper_mark_eV": 0.0}, "I 5p": {"electrons_per_atom": 5.8, "centre_eV": -2.05, "lower_mark_eV": -2.2, "upper_mark_eV": -1.8}, "Cl 3p": {"electrons_per_atom": 5.8, "centre_eV": -2.99, "lower_mark_eV": -3.1, "upper_mark_eV": -2.9}}, "shares_within_0.3_eV_of_the_valence_band_top_percent": {"S 3p": 88, "I 5p": 1, "the rest": 11}, "shares_within_0.3_eV_of_the_conduction_band_bottom_percent": {"S 3p": 1, "I 5p": 1, "Cl 3p": 1, "the rest": 97}, "shares_of_the_highest_filled_state_percent": {"S 3p": 89, "I 5p": 1, "the rest": 10}, "shares_of_the_lowest_empty_state_percent": {"the rest": 100}}, "ground_state": {"method": "r²SCAN+rVV10", "program": "our DFT code", "energy_above_hull_meV_per_atom": 81, "magnetic_order": "none"}, "notes_on_the_results": {"notes": ["The highest energy at which Cs 5p holds most of the states is −7.93 eV, and the next band begins 4.80 eV above that.", "The rest of the states lies in shells that aren't named, such as most elements' outer s, or in no orbital, as between the atoms. At the conduction-band bottom it is so large that the named shells are a poor description. Most metals' empty p shells aren't projected on, so their neighbours' counts and shares take in part of that weight."]}, "run_times": {"this_property": ["Our DFT code, r²SCAN+rVV10 single point with density of states (11 atoms, 48 k-points, 448-point k-mesh for the density of states): 1.7 min on 16 vCPUs (Intel Xeon)."]}}